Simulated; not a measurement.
{"formula": "TiCo4Si2", "space_group": "P4_2/mnm", "property": "magnetic ground state among collinear orders", "method": {"name": "r²SCAN", "program": "dft", "known_error": "On metals of V to Ni other than oxides and halides in our tests, it told rightly whether a magnet has a net moment or is an antiferromagnet in 82 of 96, made strong magnets' net moments 14% too large on average, and gave moments to 13 of 22 that have no magnetic order. Its competing phases and elements may have used any of our builds. Put on one zero, their energies agreed within 0.13 meV per atom in nine of ten, but about one magnetic run in fifty ended in another state."}, "notes": ["The moments are spins alone, and a site's is that within a sphere whose radius is about 0.4 of its atom's shortest bond.", "Moments that are too large can reverse the polarisation's sign, as they do in iron.", "r²SCAN puts the magnetic metals Cr, Fe and Co too low in energy beside many of their compounds, so one that has been made can seem unstable, most of all where that element is among its competing phases.", "In our tests r²SCAN made most magnetic metals' net moments too large, a few by over half. A weak moment can be several times too large, and even a large one may not be real."], "caution": "Some of these results are doubtful; see the notes after them.", "values": {"magnetic_order": "ferromagnetic", "kind_of_order_is_decided_in_this_method": true, "net_moment_μB_per_formula_unit": 6.14, "magnetisation_T": 0.85, "site_moments_μB": {"Ti": 0.34, "Co": 1.54, "Si": -0.04}, "spin_polarisation_at_fermi_level_percent": -16, "list_of_orders": [{"order": "parallel spins", "energy_meV_per_magnetic_atom": 0}, {"order": "spins opposed in 1/4 of the Co–Co pairs at 2.40 Å, 1/4 at 2.53 Å and half of the Co–Ti pairs at 3.07 Å (0.4 μB on only 1/4 of the Ti)", "energy_meV_per_magnetic_atom": 70}, {"order": "spins opposed in half of the Co–Co pairs at 2.40 Å and none at 2.53 Å (no moment on Ti)", "energy_meV_per_magnetic_atom": 75}, {"order": "spins opposed in all of the Co–Co pairs at 2.40 Å and half at 2.53 Å (no moment on Ti and 1.0 μB on Co)", "energy_meV_per_magnetic_atom": 140}]}, "structure": {"cell": {"a": 6.702, "c": 3.759}, "sites": [["Ti", "2a", 0, 0, 0], ["Co", "8i", 0.1506, 0.5968, 0], ["Si", "4f", 0.2872, 0.2872, 0]], "relaxed_in": "r²SCAN", "starting_structure": "a guess, made by putting other elements into a structure that a learned potential had relaxed, and scaling its cell"}, "ground_state": {"method": "r²SCAN", "program": "dft", "energy_above_hull_meV_per_atom": 145}, "notes_on_the_results": {"notes": ["By their coarse meshes of k-points, the list's energies can be several meV off.", "The polarisation is averaged over about 0.1 eV, and is negative since it favours the minority spin.", "This is the lowest state found from 19 collinear starts. The list's distances and energies, per Co, are from rougher runs with fewer k-points, on the structure relaxed from parallel spins. With the two compared states relaxed and with the full k-points, the best other state of short period (spins opposed in half of the Co–Co pairs at 2.40 Å and none at 2.53 Å) lies 53 meV per Co higher. An order that turns over less often, as with two layers up and two down, or unevenly, as with one spin in four, lies closer to parallel spins, at +49 meV per Co with the full k-points, but isn't counted as the best other state. The list leaves out further states, from +88 up.", "The best other state, which lay at +75 meV per Co in the rougher runs, has relaxed into a structure that differs from the ground state's by a strain of up to 3.4% and shifts of up to 0.07 Å. A start with parallel spins that is relaxed from there reaches no clearly lower form."]}}